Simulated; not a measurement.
{"film": "amorphous In–Ga–Zn oxide (In:Ga:Zn = 3:2:1)", "defect": "one H in an oxygen vacancy", "method": "Plane-wave PAW DFT in VASP 6.6.1, with the potentials In_d, Ga_d_GW, Zn, O and H, at 450 eV, in a periodic amorphous cell of about 72 metal atoms, made self-consistent at the one k-point (¼, ¼, ¼). Each run begins with a rough one in PBEsol, which in a charged cell gives a BRMIX warning, as it starts from neutral atoms. Every run is a single point at a structure that r²SCAN relaxed in our DFT code, in a cell that a learned potential had quenched. A defect's structure is a minimum from a search about one site. It needn't be the lowest there, nor its charge the stable one. The cell has one defect for about 100 O, and a uniform background cancels any charge. Its O are matched to the perfect film's by the least movement, which also names any vacant site, and a distance from the defect is from the nearest of that site and its H. r²SCAN and LAK are meta-GGAs, and HSE06 is a screened hybrid. A hyperfine coupling, as ESR or ENDOR sees it, is between the cell's one unpaired electron and a nucleus, with the atoms at rest, scalar relativity and no spin–orbit coupling. It has an isotropic (Fermi contact) part and a dipolar one, and its principal values include both. The core's polarisation is included for O, and left out for the metals. The nuclear g-factors are 5.586 for ¹H, −0.758 for ¹⁷O, 1.231 for ¹¹⁵In, 1.344 for ⁶⁹Ga and 0.350 for ⁶⁷Zn, from PySCF's table. An atom's spin is that within its own sphere, so the atoms' spins add up to less than one, and H's small sphere holds only about 37% of a neutral H atom's. The spread is the share of the atoms over which the spin lies, by the participation ratio of their spins' sizes. The pattern's standard deviation is that in field of all the ESR lines together, resolved splittings included, from the couplings of all the cell's In, Ga and H, taken as those isotopes, over all directions, at a g of 2 and in a much greater field. It isn't one line's width, and where one nucleus gives most of it, ESR may see separate lines. In, Ga and Zn count as bonded to O within 2.65, 2.35 and 2.5 Å, and to H within 2.45, 2.2 and 2.25, and H to O within 1.3.", "film's_making": "The film is modelled by 8 cubic, periodic and stoichiometric cells of 174 atoms, with no surface and no hydrogen of their own. A learned potential cooled each from a melt, at 10 K/ps from 1,900 to 700 K, at no pressure. r²SCAN relaxed the cells to zero pressure, though a cube keeps a shear stress of about 1 GPa, and aged them: it put a vacancy (neutral, and +2) or a proton at each O, or a hydride beside each metal atom, relaxed, undid that and relaxed again, and kept any form that was over 0.04 eV lower with no O–O or metal–metal bond. A wider search can still find lower ones. A sputtered or ALD film isn't made so, and its structure may differ.", "known_errors": "Such a form is almost never the stable one, and many sites have none. Of about 2,100, 99% lay over the mean of the two neighbouring charges in HSE06, and a neutral H atom by 1.7 to 3.2 eV. In eight small radicals in r²SCAN, each element's largest principal values were on average within 3% of those of PySCF with all electrons. In another, whose spin lies in a p orbital of O, r²SCAN's isotropic part there was 50% too large, and HSE06's 4%. At a Zn with spin in its d shell, the core's term that is left out can exceed the isotropic coupling. In six defects' cells in r²SCAN, four k-points moved the largest isotropic coupling by at most 3%, though in three the gap closed, so a larger cell, which wasn't tried, might not hold the electron so. LAK's and HSE06's values are at r²SCAN's structure, and would differ at their own. No second code has repeated a film.", "lab_check": "Against the largest principal values at ten nuclei, of interstitial Zn in ZnSe, H in CaF₂, muonium in MgO and the radicals ZnH, GaO and InO, HSE06's median miss was 5%, with eight within 30%, which passes our bars of 15% and three quarters. r²SCAN's was 5%, and LAK's 6%. But the only Ga and In among them, in GaO and InO, were 46 and 68% too small in HSE06, 30 and 44% in r²SCAN, and 10 and 12% in LAK. We found no measured coupling of a vacancy, or in a film.", "series": "Hyperfine couplings: single H atoms in oxygen vacancies in amorphous In–Ga–Zn oxide (In:Ga:Zn = 3:2:1)", "cell": {"name": "cell 8, site 126", "atoms_with_no_defect": "In36 Ga24 Zn12 O102", "side_Å": 13.08, "film's_density_g/cm³": 6.15}, "charge": "0", "hydrogen_is": "H on metal", "metals_about_the_vacant_site_in_the_perfect_film": "InGaZn", "about_this_form": ["In r²SCAN this form's highest filled level lies over the conduction edge or within 0.3 eV of it, so in a larger cell the band may take its electrons.", "The perfect film here is a lower form of the cell, to which the search for this defect led."], "electrons": "one more than O²⁻, OH⁻, H⁻ and H₂ need", "spin's_spread": {"r²SCAN": 0.041, "LAK": 0.037, "HSE06": 0.033}, "atom_with_the_most_spin_in_its_sphere": {"r²SCAN": "In 15", "LAK": "In 15", "HSE06": "In 15"}, "nuclei,_which_are_any_H_and_the_atoms_with_the_most_spin_or_contact_density": [{"nucleus": "¹H of atom 173", "neighbours_(and_how_many_O_each_metal_has)": "Zn at 1.74 Å (3 O), Ga at 1.76 Å (4 O); nearest O at 2.54 and 2.63 Å", "spin_in_s,_p_and_d": {"r²SCAN": "0.012 0.002 0.000", "LAK": "0.011 0.002 0.000", "HSE06": "0.011 0.002 0.000"}, "isotropic_coupling_MHz": {"r²SCAN": 47.4, "LAK": 43.8, "HSE06": 41.2}, "principal_values_MHz": {"r²SCAN": [42.2, 43.3, 56.6], "LAK": [38.3, 39.5, 53.6], "HSE06": [35.5, 36.5, 51.6]}}, {"nucleus": "¹¹⁵In of atom 15", "neighbours": "O at 2.15, 2.19, 2.21 and 2.24 Å; nearest metal Ga at 3.12 Å", "from_the_defect_Å": 2.0, "in_the_perfect_film": "O at 2.05, 2.16, 2.18, 2.21, 2.21 and 2.63 Å; nearest metal Ga at 3.11 Å", "moved_from_there_Å": 0.25, "spin_in_s,_p_and_d": {"r²SCAN": "0.146 0.072 0.003", "LAK": "0.159 0.082 0.000", "HSE06": "0.174 0.074 0.005"}, "isotropic_coupling_MHz": {"r²SCAN": 4617, "LAK": 4745, "HSE06": 4991}, "principal_values_MHz": {"r²SCAN": [4544, 4546, 4760], "LAK": [4663, 4665, 4908], "HSE06": [4911, 4913, 5147]}}, {"nucleus": "¹⁷O of atom 97", "neighbours_(and_how_many_O_each_metal_has)": "Ga at 1.96 Å (5 O), Ga at 1.97 Å (5 O), In at 2.21 Å (4 O), In at 2.28 Å (6 O)", "from_the_defect_Å": 3.82, "in_the_perfect_film": "Ga at 1.92 Å (5 O), Ga at 1.99 Å (5 O), In at 2.21 Å (6 O), In at 2.36 Å (6 O)", "moved_from_there_Å": 0.16, "spin_in_s,_p_and_d": {"r²SCAN": "0.007 0.050 0.000", "LAK": "0.007 0.054 0.000", "HSE06": "0.008 0.050 0.000"}, "isotropic_coupling_MHz": {"r²SCAN": -66.8, "LAK": -67.7, "HSE06": -68.7}, "principal_values_MHz": {"r²SCAN": [-56.9, -56.9, -86.7], "LAK": [-57.5, -57.7, -87.9], "HSE06": [-58.3, -58.4, -89.5]}}, {"nucleus": "¹¹⁵In of atom 5", "neighbours": "O at 2.12, 2.14, 2.16, 2.16 and 2.43 Å; nearest metal Ga at 3.06 Å", "from_the_defect_Å": 2.77, "in_the_perfect_film": "O at 2.11, 2.11, 2.12, 2.13 and 2.27 Å; nearest metal Ga at 2.92 Å", "moved_from_there_Å": 1.51, "spin_in_s,_p_and_d": {"r²SCAN": "0.029 0.018 0.008", "LAK": "0.027 0.019 0.008", "HSE06": "0.030 0.019 0.008"}, "isotropic_coupling_MHz": {"r²SCAN": 894, "LAK": 769, "HSE06": 847}, "principal_values_MHz": {"r²SCAN": [869, 873, 941], "LAK": [742, 745, 821], "HSE06": [820, 823, 898]}}, {"nucleus": "¹⁷O of atom 147", "neighbours_(and_how_many_O_each_metal_has)": "Ga at 1.87 Å (5 O), Ga at 2.00 Å (5 O), In at 2.25 Å (6 O)", "from_the_defect_Å": 2.87, "in_the_perfect_film": "Ga at 1.88 Å (5 O), Ga at 2.10 Å (5 O), In at 2.18 Å (6 O), In at 2.63 Å (6 O)", "moved_from_there_Å": 0.3, "spin_in_s,_p_and_d": {"r²SCAN": "0.005 0.033 0.000", "LAK": "0.005 0.036 0.000", "HSE06": "0.005 0.032 0.000"}, "isotropic_coupling_MHz": {"r²SCAN": -41.0, "LAK": -43.1, "HSE06": -41.4}, "principal_values_MHz": {"r²SCAN": [-34.4, -34.5, -54.1], "LAK": [-36.0, -36.3, -56.8], "HSE06": [-34.8, -34.9, -54.5]}}, {"nucleus": "⁶⁷Zn of atom 68", "neighbours": "O at 1.90, 2.05 and 2.07 Å; H at 1.74 Å; nearest metal Zn at 2.83 Å", "from_the_defect_Å": 1.74, "in_the_perfect_film": "O at 1.89, 1.91, 2.19 and 2.28 Å; nearest metal Ga at 2.92 Å", "moved_from_there_Å": 0.49, "spin_in_s,_p_and_d": {"r²SCAN": "0.008 0.008 0.003", "LAK": "0.008 0.008 0.002", "HSE06": "0.008 0.008 0.002"}, "isotropic_coupling_MHz": {"r²SCAN": 35.1, "LAK": 36.1, "HSE06": 35.5}, "principal_values_MHz": {"r²SCAN": [33.3, 33.8, 38.3], "LAK": [34.1, 34.6, 39.4], "HSE06": [33.7, 34.1, 38.6]}}, {"nucleus": "¹¹⁵In of atom 33", "neighbours": "O at 2.06, 2.10, 2.13, 2.14 and 2.36 Å; nearest metal In at 3.35 Å", "from_the_defect_Å": 5.59, "in_the_perfect_film": "O at 2.06, 2.08, 2.10, 2.18 and 2.53 Å; nearest metal In at 3.32 Å", "moved_from_there_Å": 0.16, "spin_in_s,_p_and_d": {"r²SCAN": "0.004 0.001 0.000", "LAK": "0.003 0.001 0.000", "HSE06": "0.003 0.001 0.000"}, "isotropic_coupling_MHz": {"r²SCAN": 116, "LAK": 86, "HSE06": 95}, "principal_values_MHz": {"r²SCAN": [115, 115, 119], "LAK": [85, 85, 89], "HSE06": [94, 94, 98]}}], "ESR_pattern's_standard_deviation_mT": {"whole": {"r²SCAN": 483.0, "LAK": 493.6, "HSE06": 519.7}, "without_the_nucleus_that_adds_most": {"r²SCAN": 93.7, "LAK": 80.1, "HSE06": 88.0}}, "run_times": ["r²SCAN single point with spin, and hyperfine couplings, in VASP (174 atoms): 1,655 s on 16 vCPUs (Intel Xeon).", "LAK single point with spin, and hyperfine couplings, in VASP (174 atoms): 1,995 s on 16 vCPUs (Intel Xeon).", "HSE06 single point with spin, and hyperfine couplings, in VASP (174 atoms): 3,943 s on 32 vCPUs (AMD EPYC)."]}